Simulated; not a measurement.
{"formula": "LiYBe2H8", "space_group": "P-3m1", "property": "Bader charges", "method": {"name": "r²SCAN, with Bader's analysis of the density", "program": "our DFT code", "known_error": "In our tests on over 100 crystals, our DFT code's and VASP's mean charges of an element differed by 0.01 e in the median, and by about 0.3 e at most, in perchlorates, where our DFT code's match a calculation with all the electrons."}, "notes": ["A Bader charge is not an oxidation state: in a salt it's usually smaller, and in an alloy it also counts how the atoms share the space.", "Our own script averages the atoms' charges, and gives any maximum of the density on a bond between two like atoms of a non-metal or metalloid to those atoms.", "The remaining notes are on the crystal's structure and ground state.", "The gap in r²SCAN is typically 20 to 30% too narrow, by our tests."], "values": {"mean_charges_e": {"Li": 0.89, "Y": 2.08, "Be": 1.63, "H": -0.78}, "mean_basin_volumes_Å3": {"Li": 3.6, "Y": 14.0, "Be": 2.1, "H": 11.3}}, "structure": {"cell": {"a": 4.521, "c": 6.379}, "sites": [["Li", "1a", 0, 0, 0], ["Y", "1b", 0, 0, 0.5], ["Be", "2d", "1/3", "2/3", 0.2781], ["H", "2d", "1/3", "2/3", 0.5082], ["H", "6i", 0.1617, 0.8383, 0.2192]], "relaxed_in": "r²SCAN", "starting_structure": "a calculated one from the Alexandria database"}, "ground_state": {"method": "r²SCAN", "program": "our DFT code", "energy_above_hull_meV_per_atom": 28, "magnetic_order": "none"}, "notes_on_the_results": {"notes": ["The remaining notes are on the crystal's structure and ground state.", "The crystal's relaxation began in space group P-3 with 12 atoms in the primitive cell, and ended within 0.03 Å of the higher symmetry of space group P-3m1."]}, "run_times": {"this_property": ["Our DFT code, r²SCAN single point with Bader charges (12 atoms, 384 k-points): 15 s on 4 vCPUs (Intel Xeon)."]}}